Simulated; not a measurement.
{"formula": "ZrAgAuZn", "space_group": "F-43m", "property": "optical response and colour of a metal", "method": {"name": "r²SCAN", "program": "dft", "known_error": "In our tests on 21 metals, its reflectance near 633 nm missed the measured one by 4 percentage points in the median, but by 19 to 28 in copper, TiN and AuAl₂, and in an earlier test by 38 in VN."}, "notes": ["The spectrum is that of independent particles, without local fields or spin–orbit coupling. The free electrons' damping isn't calculated, but taken as 0.1 eV. The transitions between bands are smeared by 0.1 eV, and their lifetimes, which would smooth peaks and dips, are left out.", "A reflectance is a flat surface's at normal incidence, and the colour is that of its mirror reflection in daylight. They and ε are means over polarisations. The film is free-standing and has that mean ε, and the sunlight is AM1.5G. The sphere is far smaller than the wavelength, and a value for a range is a mean over photon energy. The dip is the lowest clear local minimum from 390 to 750 nm, and its place is only rough.", "r²SCAN puts the filled d bands of Ag and Au too high, so any transitions from them begin too low, in a true metal by some tenths of an eV.", "The lowest plasmon is taken as the first energy at which ε₁ rises through zero with an ε₂ under 2, or under 5 if that zero is sharp. The strongest peak of energy loss can lie far higher. Over 8 eV ε₁ often grazes zero, so the plasmon can be many eV wide, and another zero could have counted. Its energy hasn't been tested against measurement."], "structure": {"cell": {"a": 6.559}, "sites": [["Zr", "4a", 0, 0, 0], ["Ag", "4c", 0.25, 0.25, 0.25], ["Au", "4d", 0.75, 0.75, 0.75], ["Zn", "4b", 0.5, 0.5, 0.5]], "relaxed_in": "r²SCAN", "starting_structure": "a calculated one from the Alexandria database"}, "values": {"unscreened_plasma_energy_of_free_electrons_eV": 4.26, "lowest_plasmon_eV": 12.9, "interband_onset_eV": 0.4, "reflectance_percent": {"450 nm": 38, "550 nm": 43, "633 nm": 47, "650 nm": 50}, "permittivity_at_633_nm": {"ε1": -0.54, "ε2": 13}, "dip_in_reflectance": {"wavelength_nm": 470, "reflectance_percent": 38}, "interband_ε2": {"0.5 eV": 8.5, "0.75 eV": 37, "1 eV": 35, "1.25 eV": 28, "1.5 eV": 23, "2 eV": 12, "3 eV": 13, "5 eV": 12}, "plasmonic_quality_−ε1/ε2_at_633_nm": 0.04, "colour_CIELAB": {"L*": 72, "a*": -2, "b*": 5, "C*": 6}, "sunlight_absorbed_by_an_opaque_piece_percent": 47, "daylight_through_a_10_nm_film_percent": 33, "absorption_of_a_small_sphere_in_water_um2_per_um3": {"400 to 700 nm": 16, "700 to 1350 nm": 5.7}, "mean_interband_ε2_from_800_to_2500_nm": 30}, "ground_state": {"method": "r²SCAN", "program": "dft", "energy_above_hull_meV_per_atom": 82, "magnetic_order": "none"}, "notes_on_the_results": {"notes": ["The mean ε₁ first rises through zero at 0.55 eV, but with an ε₂ of 28 that is too damped to count as a plasmon. The lowest zero that is sharp, or has little loss, is the plasmon at 12.90 eV.", "Up to 8 eV, the mean ε₂ of the transitions between bands has local peaks of 38 at 0.8 eV, 15 at 3.6 eV and 12 at 5.0 eV. It first reaches 1 at 0.40 eV. A clear window, in which it stays under 1 just above the plasmon, is looked for only where the plasmon lies under 5 eV.", "Between 0.5 and 5 eV, a small sphere of it in water absorbs with its most prominent peak at 4.24 eV, where its cross-section for each volume is 54 μm² per μm³ and ε is −0.76 + 7.5i. The sphere's plasmon needs ε₁ near −3.5 and a small ε₂."]}, "run_times": {"this_property": ["r²SCAN single point with independent-particle optics (4 atoms, 1,024 k-points, 59 bands, k·p interpolation between the k-points): 27 s on 4 vCPUs (Intel Xeon)."]}}